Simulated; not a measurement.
{"defect": "interstitial O", "place": "0.0 Å into the GaN from interface 2, the N face, (000-1), of GaN under Al₂O₃", "stack": "Al₂O₃ on GaN(0001)", "series": ["interstitial O in a stack of Al₂O₃ on GaN(0001), by its depth at interface 2, the N face, (000-1), of GaN under Al₂O₃"], "model": "The clean cell has 285 atoms and is 11.5 × 11.5 Å in the plane. It repeats 13 Å of GaN and 11 Å of amorphous Al₂O₃, with no vacuum. The cell is a periodic stack of 13 Å of GaN(0001), at its own r²SCAN lattice in the plane, and 11 Å of amorphous Al₂O₃, of about 3.2 g/cm³. The channel's two faces have 14 Ga–O, 12 N–Al, 3 N–H and 1 Ga–H bonds. The film has just enough oxygen to close every shell. The learned potentials NEP89 and PET-MAD melted the film and cooled it over about 110 ps, with restraints that kept the faces' chosen bonds, the layers and a small dipole, and hindered its crystallising. It was chosen from several such quenches for a clean gap and a weak field in the channel, in r²SCAN. r²SCAN made and undid 24 defects in it, to let it settle, and relaxed its atoms and its period. A real interface has many local structures, and this is only one model. The disorder of so small a cell leaves a built-in field of about 0.9 V/nm in the film, in HSE06, which shifts its levels with depth. The Al₂O₃ has partly ordered, following the crystal, with its O in five planes, so it is no true glass, though its band edges are taken as the glass's.", "method": "Plane-wave PAW DFT in our DFT code, with waves that fade out about a cutoff of 510 eV and end at 561, the one k-point (¼, ¼, ¼) and 0.01 eV of Gaussian smearing. The meta-GGA r²SCAN and the screened hybrid HSE06 each relaxed all the atoms, at a fixed lattice. The learned potential PET-MAD, which knows no charge, relaxed 76 starts near this site and proposed 32 forms. Rough neutral single points, and then the relaxed states' orbitals, suggested which charges could be stable with the Fermi level between about -1.4 and 4.0 eV on HSE06's scale below. No charge past ±4 was tried, nor past ±2 in a cell that differs from the clean one only by an O atom or an added H. r²SCAN relaxed the likeliest forms, and some that were built by rule, with the charge +2, +1, 0, −1 or −2. In each charge that it held, it also relaxed any new form among the lowest two that another learned potential found from those forms and 32 or more distortions. That search had two rounds, whose starts and forms are counted together, repeats included. The second had more and other distortions, and handed up to twice as many forms to r²SCAN. HSE06 relaxed the lowest of them and further starts, with the charge +2, +1, 0, −1 or −2. Each charge's lowest state was then solved again, in every functional, with a free spin and a search for lower electronic states. A charge counts only if it stays at the defect. Its periodic images are removed by this study's own solution of Komsa and Pasquarello's model, with a Gaussian charge and a fitted dipole between layers of calculated permittivity, lined up at the far atoms. As a check, HSE06 relaxed each state again in a cell of twice the area, without that search. A layer's band edges are calculated apart, in the same functional on a k-mesh, and lined up by the potential at its inner atoms. They are the bulk material's, and lack a thin layer's confinement, though a monolayer's are those of the lone sheet. A crystal's have r²SCAN's shift from spin–orbit coupling, which nothing else has, and a glass's lie in the tails of its bands. No energy has vibrations or temperature.", "known_errors": "Against 10 measured levels of dangling bonds at Si and SiC under SiO₂, HSE06 was 0.58 eV off on average (28% of the gap). That failed our check, as it did no better between like cases than predicting no change. On Si its +1/0 levels were on average 0.31 eV too low (28%), and its 0/−1 levels 0.13 eV too high (12%). On SiC those of a C adatom over a second-layer C, which may not be the measured centre, were 2.01 eV too high (62%). On the hollow site, which was tried afterwards, its +1/0 level was 0.43 eV too low (13%), and its 0/−1 level 0.92 eV too high (28%). Against 46 measured levels of main-group defects in bulk crystals, placed in the middle of such stacks' channels, HSE06 gave a value for 43, and was 0.13 eV off on average (7% of the gap). That missed our marks, but beat predicting no change between like cases. Against 24 measured levels of transition metals placed likewise, HSE06 was 0.18 eV off on average (13% of the gap). That passed our check. Against 9 measured levels in insulators, which are less surely assigned, HSE06 gave a value for 7, and was 0.54 eV off on average (8% of the insulator's calculated gap), mostly too low. That missed our marks, but beat predicting no change between like cases. Against 36 measured valence offsets at insulators, HSE06 was 0.73 eV off on average (36% of their size), mostly too low. That missed our marks, but beat predicting no change between like cases. HSE06's isotropic hyperfine couplings were a median of 22% from 9 measured ones. That missed our marks, but beat predicting no change between like cases. This stack's HSE06 barrier for holes from GaN into amorphous Al₂O₃, at its (0001) face, is 0.65 eV (60%) under the median of 5 laboratories' measurements, which span 1.4 eV. This stack's HSE06 barrier for holes from GaN into amorphous Al₂O₃, at its (000-1) face, is 0.56 eV (28%) under one laboratory's measurement. This stack's HSE06 barrier for electrons from GaN into amorphous Al₂O₃, at its (0001) face, is 0.40 eV (18%) under one laboratory's measurement. A 4×4 k-mesh moved r²SCAN's formation energies of seven defects by up to 0.03 eV (about 1%) in a stack on Si that is 12 Å wide, and a Si vacancy's by 0.18 eV (about 5%) in one of 11 Å. The search for forms had one round unless the method says two, and it can miss a lower one, above all in a glass. After one round, a harder search put some charge over 0.1 eV lower in r²SCAN in 18 of 70 random defects, by 0.55 eV on average (19% of those formation energies) and up to 1.3. After two, a third round did so in 8 of 50 others, by 0.47 eV on average (23% of those formation energies) and up to 1.0. A state with fewer than two unpaired electrons had our DFT code's light search for lower electronic states, and its standard one lowered none of 180 such states. In 139 defects, VASP's r²SCAN levels on the same structures differed by 0.02 eV on average (0.8% of the first layer's HSE06 gap).", "notes": ["In HSE06 these atoms have left their sites in the clean stack, by up to 3.4 Å: in charge +2 and +1, N11. The energies and levels of such a charge include that rearrangement.", "In HSE06's charge +2 and +1 the added atom has pushed one of the stack's own over 2 Å away. The place given is the added atom's, and the trap may lie several Å from it.", "A cell of twice the area moves HSE06's energy of charge −1 by +0.26 eV, so the values aren't converged to better than that.", "In charge +2 it lies 1.2 Å into the GaN from interface 2, the N face, (000-1), of GaN under Al₂O₃.", "In charge +1 it lies 1.1 Å into the GaN from interface 2, the N face, (000-1), of GaN under Al₂O₃.", "In charge −2 it lies 1.3 Å into the amorphous Al₂O₃ from interface 2, the N face, (000-1), of GaN under Al₂O₃."], "conventions": "Edges, levels and orbitals count from each functional's own valence edge of GaN, where that layer comes nearest to the defect. A formation energy has the Fermi level there, and exchanges atoms with O₂ molecules. Atoms keep their numbers in the clean stack. The near atoms' places count from the defect's centre, with z across the layers. Each is at its periodic image nearest that, so a bond may cross the cell's edge. An IAO charge is an atom's charge in our DFT code's intrinsic atomic orbitals. A distortion includes any shift of whole layers against each other, which so small a cell can exaggerate.", "band_edges_eV": {"HSE06": {"GaN": {"valence": 0.0, "conduction": 3.21}, "amorphous Al₂O₃": {"valence": -1.44, "conduction": 4.0}}, "HISS": {"GaN": {"valence": 0.0, "conduction": 4.06}, "amorphous Al₂O₃": {"valence": -1.71, "conduction": 4.8}}, "TASK": {"GaN": {"valence": 0.0, "conduction": 3.11}, "amorphous Al₂O₃": {"valence": -1.27, "conduction": 4.85}}, "r²SCAN": {"GaN": {"valence": 0.0, "conduction": 2.36}, "amorphous Al₂O₃": {"valence": -1.17, "conduction": 3.2}}, "G₀W₀ from HSE06, in the bulk crystal, on HSE06's scale, with no like correction to the defect's levels": {"known_error": "G₀W₀'s edges aren't shown to be better than the hybrids'. It has no vertex terms or vibrations, its gap of Si is 1.41 eV, or 26% over the 1.12 measured at room temperature, and a start from r²SCAN made seven crystals' gaps 6 to 15% narrower.", "GaN": {"valence": -0.8, "conduction": 3.11}}}, "lowest held charges as the Fermi level rises through the gap of GaN": {"HSE06": ["+2", "0", "−2"], "HISS": ["+2", "0", "−2"], "TASK": ["+2", "−2"], "r²SCAN": ["+2", "0", "−2"]}, "charge_transition_levels": [{"charges": "+2/+1", "eV": {"HSE06": 1.75, "HISS": 2.1, "TASK": 1.44, "r²SCAN": 1.21}, "against GaN": {"in the gap": ["HSE06", "HISS", "TASK", "r²SCAN"]}, "in_HSE06": {"both_charges_can_be_the_lowest": false, "mass_weighted_distortion_angstrom_root_u": 2.1, "from the edges of GaN, eV": {"over_valence": 1.75, "under_conduction": 1.46}, "from the edges of amorphous Al₂O₃, eV": {"over_valence": 3.19, "under_conduction": 2.25}, "at the fixed atoms of charge +2": {"vertical_level_eV": 2.64, "relaxation_energy_eV": 0.89}, "at the fixed atoms of charge +1": {"vertical_level_eV": 0.87, "relaxation_energy_eV": 0.88}, "eV in a cell of twice the area": 1.69}}, {"charges": "+2/0", "eV": {"HSE06": 1.35, "HISS": 1.74, "TASK": 1.02, "r²SCAN": 0.83}, "against GaN": {"in the gap": ["HSE06", "HISS", "TASK", "r²SCAN"]}, "in_HSE06": {"both_charges_can_be_the_lowest": true, "mass_weighted_distortion_angstrom_root_u": 22.3, "note": "The two charges differ in their bonds, so the distortion and any relaxation energy include that rebonding, which may have a barrier.", "from the edges of GaN, eV": {"over_valence": 1.35, "under_conduction": 1.86}, "from the edges of amorphous Al₂O₃, eV": {"over_valence": 2.79, "under_conduction": 2.65}, "eV in a cell of twice the area": 1.31}}, {"charges": "+1/0", "eV": {"HSE06": 0.95, "HISS": 1.37, "TASK": 0.6, "r²SCAN": 0.45}, "against GaN": {"in the gap": ["HSE06", "HISS", "TASK", "r²SCAN"]}, "in_HSE06": {"both_charges_can_be_the_lowest": false, "mass_weighted_distortion_angstrom_root_u": 22.0, "note": "The two charges differ in their bonds, so the distortion and any relaxation energy include that rebonding, which may have a barrier.", "from the edges of GaN, eV": {"over_valence": 0.95, "under_conduction": 2.26}, "from the edges of amorphous Al₂O₃, eV": {"over_valence": 2.39, "under_conduction": 3.04}, "at the fixed atoms of charge +1": {"vertical_level_eV": 3.31, "relaxation_energy_eV": 2.36}, "at the fixed atoms of charge 0": {"vertical_level_eV": -0.14, "relaxation_energy_eV": 1.1}, "eV in a cell of twice the area": 0.93}}, {"charges": "0/−1", "eV": {"HSE06": 2.42, "HISS": 2.79, "TASK": 1.5, "r²SCAN": 1.59}, "against GaN": {"in the gap": ["HSE06", "HISS", "TASK", "r²SCAN"]}, "in_HSE06": {"both_charges_can_be_the_lowest": false, "mass_weighted_distortion_angstrom_root_u": 12.7, "note": "The two charges differ in their bonds, so the distortion and any relaxation energy include that rebonding, which may have a barrier.", "from the edges of GaN, eV": {"over_valence": 2.42, "under_conduction": 0.79}, "from the edges of amorphous Al₂O₃, eV": {"over_valence": 3.87, "under_conduction": 1.57}, "eV in a cell of twice the area": 2.69}}, {"charges": "0/−2", "eV": {"HSE06": 1.67, "HISS": 2.09, "TASK": 0.92, "r²SCAN": 0.99}, "against GaN": {"in the gap": ["HSE06", "HISS", "TASK", "r²SCAN"]}, "in_HSE06": {"both_charges_can_be_the_lowest": true, "mass_weighted_distortion_angstrom_root_u": 15.2, "note": "The two charges differ in their bonds, so the distortion and any relaxation energy include that rebonding, which may have a barrier.", "from the edges of GaN, eV": {"over_valence": 1.67, "under_conduction": 1.54}, "from the edges of amorphous Al₂O₃, eV": {"over_valence": 3.11, "under_conduction": 2.33}, "eV in a cell of twice the area": 1.68}}, {"charges": "−1/−2", "eV": {"HSE06": 0.91, "HISS": 1.39, "TASK": 0.33, "r²SCAN": 0.38}, "against GaN": {"in the gap": ["HSE06", "HISS", "TASK", "r²SCAN"]}, "in_HSE06": {"both_charges_can_be_the_lowest": false, "mass_weighted_distortion_angstrom_root_u": 8.6, "note": "The two charges differ in their bonds, so the distortion and any relaxation energy include that rebonding, which may have a barrier.", "from the edges of GaN, eV": {"over_valence": 0.91, "under_conduction": 2.3}, "from the edges of amorphous Al₂O₃, eV": {"over_valence": 2.35, "under_conduction": 3.09}, "at the fixed atoms of charge −1": {"vertical_level_eV": 2.73, "relaxation_energy_eV": 1.82}, "eV in a cell of twice the area": 0.68}}], "U = E(q+1) + E(q−1) − 2E(q), in eV, by q": {"+1": {"HSE06": -0.79, "HISS": -0.73, "TASK": -0.84, "r²SCAN": -0.76}, "0": {"HSE06": 1.47, "HISS": 1.42, "TASK": 0.91, "r²SCAN": 1.14}, "−1": {"HSE06": -1.51, "HISS": -1.4, "TASK": -1.18, "r²SCAN": -1.21}}, "charge_states": [{"charge": "+2", "formation_energy_eV": {"HSE06": -1.95, "HISS": -2.98, "r²SCAN": -0.98}, "in_HSE06": {"net_spin_moment_mu_B": 2, "atoms": [{"atom": "O286", "bonds_angstrom": {"Ga25": 1.914, "Ga29": 1.939, "Ga26": 1.955}, "bond_angles_degrees": [112.4, 118.8, 119.2], "iao_charge": -0.73}, {"atom": "N40", "bonds_angstrom": {"N11": 1.256, "Ga55": 1.985, "Ga25": 2.001}, "bond_angles_degrees": [109.4, 112.9, 137.7], "iao_charge": -0.28, "iao_charge_in_the_clean_stack": -0.85}, {"atom": "N11", "bonds_angstrom": {"N40": 1.256, "Ga56": 1.956, "Ga52": 1.964}, "bond_angles_degrees": [111.2, 114.6, 134.1], "iao_charge": -0.3, "iao_charge_in_the_clean_stack": -0.87}, {"atom": "Ga25", "bonds_angstrom": {"N7": 1.89, "O286": 1.914, "N10": 1.916, "N40": 2.001}, "bond_angles_degrees": [88.2, 94.8, 110.5, 115.2, 115.8, 123.3], "iao_charge": 0.94, "iao_charge_in_the_clean_stack": 0.84}, {"atom": "Ga26", "bonds_angstrom": {"N12": 1.925, "N41": 1.926, "N8": 1.932, "O286": 1.955}, "bond_angles_degrees": [107.6, 109.0, 109.4, 109.6, 110.5, 110.7], "iao_charge": 0.92, "iao_charge_in_the_clean_stack": 0.83}, {"atom": "Ga29", "bonds_angstrom": {"N44": 1.924, "N14": 1.927, "N13": 1.934, "O286": 1.939}, "bond_angles_degrees": [105.3, 107.3, 109.4, 109.6, 111.0, 114.1], "iao_charge": 0.92, "iao_charge_in_the_clean_stack": 0.84}, {"atom": "Al251", "bonds_angstrom": {"O250": 1.769, "O198": 1.788, "O187": 1.791, "O285": 1.811}, "bond_angles_degrees": [97.3, 103.7, 104.1, 110.4, 115.9, 121.6], "iao_charge": 1.35, "iao_charge_in_the_clean_stack": 1.26}, {"atom": "Ga52", "bonds_angstrom": {"N36": 1.904, "N67": 1.905, "N35": 1.914, "N11": 1.964}, "bond_angles_degrees": [95.5, 96.7, 112.4, 114.5, 116.2, 117.6], "iao_charge": 0.86, "iao_charge_in_the_clean_stack": 0.84}], "new_bonds_angstrom": {"N11–N40": 1.26, "N11–Ga52": 1.96, "N11–Ga56": 1.96, "Ga25–O286": 1.91, "Ga26–O286": 1.95, "Ga29–O286": 1.94}, "broken_bonds_angstrom": {"N11–Ga25": 2.74, "N11–Ga26": 3.51, "N11–Ga29": 3.88, "N11–Al251": 5.68, "N40–Ga52": 2.69, "N40–Ga56": 2.73}, "largest_move_of_a_host_atom_angstrom": {"within 5 Å": 3.39, "beyond": 0.18}, "hirshfeld_spins": {"N40": 0.74, "N11": 0.71}, "hyperfine_couplings_MHz": [{"atom": "Ga56", "isotope": "Ga-69", "isotropic": 59.6, "principal_values": [47.5, 48.0, 83.2]}, {"atom": "Ga55", "isotope": "Ga-69", "isotropic": 53.1, "principal_values": [42.0, 42.1, 75.3]}, {"atom": "Ga52", "isotope": "Ga-69", "isotropic": 51.8, "principal_values": [40.4, 40.6, 74.5]}, {"atom": "Ga25", "isotope": "Ga-69", "isotropic": 50.8, "principal_values": [39.8, 41.0, 71.7]}], "localised_orbitals": [{"eV": 2.36, "spin": "down", "filling": 0.0, "share_on_the_near_atoms": 0.74, "largest_shares": {"N40": 0.39, "N11": 0.27}}, {"eV": 2.56, "spin": "down", "filling": 0.0, "share_on_the_near_atoms": 0.78, "largest_shares": {"N11": 0.38, "N40": 0.29}}], "included_correction_for_periodic_images_eV": 0.38, "near_atoms_angstrom": {"N13": [-0.52, 0.43, 0.93], "Al226": [-0.51, 0.56, -0.97], "O190": [0.9, -0.36, -1.54], "Ga18": [1.26, 0.88, 1.6], "Ga28": [-0.93, -1.37, 1.55], "O285": [-2.2, -0.06, -1.31], "O264": [-0.32, 2.33, -1.32], "N3": [2.56, -0.35, 0.89], "H166": [0.39, -2.71, -0.02], "Al223": [2.61, -0.35, -1.02], "N1": [0.4, -2.68, 0.99], "Ga29": [-1.81, 1.66, 1.69], "H167": [1.73, 2.73, 0.04], "N10": [-2.62, -1.94, 0.78], "N4": [1.73, 2.7, 1.06], "Al179": [-2.71, -1.88, -1.1], "N14": [-1.4, 3.45, 1.11], "O286": [-3.6, 1.14, 1.15], "Al251": [-3.49, 1.17, -1.59], "Ga25": [-4.06, -0.72, 1.15], "O187": [-3.1, 2.84, -1.1], "N44": [-1.84, 1.67, 3.61], "N40": [-3.69, -0.98, 3.1], "O250": [-3.61, 1.25, -3.36], "N8": [4.81, 1.91, 1.01], "Ga55": [-2.49, -2.08, 4.24], "O198": [-5.21, 0.81, -1.27], "N36": [4.26, 0.18, 3.54], "Ga26": [-4.94, 2.46, 1.67], "N7": [5.61, -1.1, 0.76], "Ga56": [-3.59, 1.45, 4.34], "N11": [-4.41, -0.25, 3.83], "N12": [-4.46, 4.18, 0.97], "N41": [-4.96, 2.54, 3.6], "N35": [5.23, -2.88, 3.49], "Ga52": [5.38, -1.15, 4.3], "N67": [5.63, -1.13, 6.18]}}, "change of HSE06's formation energy in a cell of twice the area, eV": 0.07, "higher_forms_without_the_electronic_search": {"HSE06": [{"eV_higher": 0.05, "net_spin_moment_mu_B": 2, "new_bonds_angstrom": {"N11–N40": 1.26, "N11–Ga56": 1.99, "Ga25–O286": 1.93, "Ga26–O286": 1.99, "Ga29–O286": 1.98}, "broken_bonds_angstrom": {"N11–Ga26": 3.15, "N11–Ga29": 3.17, "N11–Al251": 4.78, "Ga25–N40": 2.75, "N40–Ga56": 2.64}}], "r²SCAN": [{"eV_higher": 0.19, "net_spin_moment_mu_B": 2, "new_bonds_angstrom": {"N11–N41": 1.27, "N11–Ga56": 1.95, "Ga25–O286": 1.99, "Ga26–O286": 1.93, "Ga29–O286": 1.99}, "broken_bonds_angstrom": {"N11–Ga25": 3.29, "N11–Ga29": 3.2, "N11–Al251": 4.84, "Ga26–N41": 2.65, "N41–Ga56": 2.71}}, {"eV_higher": 0.38, "net_spin_moment_mu_B": 2, "new_bonds_angstrom": {"N11–N41": 1.27, "N11–Ga53": 1.95, "N11–Ga56": 1.95, "Ga25–O286": 1.96, "Ga26–O286": 1.9, "Ga29–O286": 1.94}, "broken_bonds_angstrom": {"N11–Ga25": 3.63, "N11–Ga26": 2.66, "N11–Ga29": 3.95, "N11–Al251": 5.75, "N41–Ga53": 2.69, "N41–Ga56": 2.68}}, {"eV_higher": 0.65, "net_spin_moment_mu_B": 0, "new_bonds_angstrom": {"N11–N40": 1.26, "N11–Ga52": 1.95, "N11–Ga56": 1.95, "Ga25–O286": 1.94, "Ga26–O286": 1.96, "Ga29–O286": 1.94}, "broken_bonds_angstrom": {"N11–Ga25": 2.71, "N11–Ga26": 3.47, "N11–Ga29": 3.85, "N11–Al251": 5.66, "N40–Ga52": 2.63, "N40–Ga56": 2.77}}, {"eV_higher": 0.9, "net_spin_moment_mu_B": 0, "new_bonds_angstrom": {"N11–N41": 1.26, "N11–Ga56": 1.95, "Ga25–O286": 1.98, "Ga26–O286": 1.93, "Ga29–O286": 2.0}, "broken_bonds_angstrom": {"N11–Ga25": 3.29, "N11–Ga29": 3.22, "N11–Al251": 4.83, "Ga26–N41": 2.66, "N41–Ga56": 2.69}}, {"eV_higher": 1.53, "net_spin_moment_mu_B": 2, "new_bonds_angstrom": {"N11–O286": 1.31, "Ga25–O286": 1.98, "Al251–O286": 2.02}, "broken_bonds_angstrom": {"N11–Ga25": 2.63, "N11–Al251": 2.89}}, {"eV_higher": 2.21, "net_spin_moment_mu_B": 0, "new_bonds_angstrom": {"N11–O286": 1.31, "Ga26–O286": 2.02, "Ga29–O286": 2.02}, "broken_bonds_angstrom": {"N11–Ga26": 2.81, "N11–Ga29": 2.77}}, {"eV_higher": 2.52, "net_spin_moment_mu_B": 0, "new_bonds_angstrom": {"N11–O286": 1.3, "Ga25–O286": 2.05, "Ga29–O286": 2.0}, "broken_bonds_angstrom": {"N11–Ga25": 2.68, "N11–Ga29": 2.81}}]}}, {"charge": "+1", "formation_energy_eV": {"HSE06": -0.21, "HISS": -0.87, "r²SCAN": 0.24}, "in_HSE06": {"net_spin_moment_mu_B": 1, "atoms": [{"atom": "O286", "bonds_angstrom": {"Ga29": 1.936, "Ga26": 1.951, "Ga25": 1.968}, "bond_angles_degrees": [110.6, 116.9, 117.8], "iao_charge": -0.73}, {"atom": "N11", "bonds_angstrom": {"N40": 1.331, "Ga52": 1.878, "Ga56": 1.879}, "bond_angles_degrees": [110.2, 114.3, 135.3], "iao_charge": -0.46, "iao_charge_in_the_clean_stack": -0.87}, {"atom": "N40", "bonds_angstrom": {"N11": 1.331, "Ga25": 1.882, "Ga55": 1.892}, "bond_angles_degrees": [108.4, 111.7, 139.9], "iao_charge": -0.5, "iao_charge_in_the_clean_stack": -0.85}, {"atom": "Ga25", "bonds_angstrom": {"N40": 1.882, "N7": 1.911, "N10": 1.937, "O286": 1.968}, "bond_angles_degrees": [90.1, 98.2, 111.5, 112.7, 116.4, 123.4], "iao_charge": 0.92, "iao_charge_in_the_clean_stack": 0.84}, {"atom": "Ga26", "bonds_angstrom": {"N41": 1.926, "N12": 1.937, "N8": 1.94, "O286": 1.951}, "bond_angles_degrees": [108.5, 109.0, 109.4, 109.4, 109.6, 110.8], "iao_charge": 0.91, "iao_charge_in_the_clean_stack": 0.83}, {"atom": "Ga29", "bonds_angstrom": {"N44": 1.923, "O286": 1.936, "N13": 1.939, "N14": 1.942}, "bond_angles_degrees": [106.7, 107.7, 108.0, 109.5, 110.8, 114.1], "iao_charge": 0.92, "iao_charge_in_the_clean_stack": 0.84}, {"atom": "Al251", "bonds_angstrom": {"O250": 1.784, "O198": 1.787, "O187": 1.793, "O285": 1.809}, "bond_angles_degrees": [95.6, 102.2, 102.7, 110.8, 116.5, 123.5], "iao_charge": 1.34, "iao_charge_in_the_clean_stack": 1.26}, {"atom": "Ga52", "bonds_angstrom": {"N11": 1.878, "N36": 1.916, "N35": 1.933, "N67": 1.941}, "bond_angles_degrees": [96.8, 99.6, 112.9, 114.4, 114.8, 116.2], "iao_charge": 0.86, "iao_charge_in_the_clean_stack": 0.84}], "new_bonds_angstrom": {"N11–N40": 1.33, "N11–Ga52": 1.88, "N11–Ga56": 1.88, "Ga25–O286": 1.97, "Ga26–O286": 1.95, "Ga29–O286": 1.94}, "broken_bonds_angstrom": {"N11–Ga25": 2.68, "N11–Ga26": 3.48, "N11–Ga29": 3.85, "N11–Al251": 5.66, "N40–Ga52": 2.65, "N40–Ga56": 2.71}, "largest_move_of_a_host_atom_angstrom": {"within 5 Å": 3.4, "beyond": 0.16}, "hirshfeld_spins": {"N11": 0.4, "N40": 0.33}, "hyperfine_couplings_MHz": [{"atom": "Ga25", "isotope": "Ga-69", "isotropic": 149.0, "principal_values": [130.4, 134.9, 181.7]}, {"atom": "Ga55", "isotope": "Ga-69", "isotropic": 99.7, "principal_values": [85.0, 86.9, 127.2]}, {"atom": "N11", "isotope": "N-14", "isotropic": 19.1, "principal_values": [-6.2, -5.2, 68.7]}, {"atom": "N40", "isotope": "N-14", "isotropic": 12.6, "principal_values": [-7.8, -6.8, 52.5]}], "localised_orbitals": [{"eV": 0.47, "spin": "up", "filling": 1.0, "share_on_the_near_atoms": 0.74, "largest_shares": {"N11": 0.38, "N40": 0.28}}, {"eV": 0.72, "spin": "up", "filling": 1.0, "share_on_the_near_atoms": 0.7, "largest_shares": {"N40": 0.4, "N11": 0.24}}, {"eV": 1.13, "spin": "down", "filling": 1.0, "share_on_the_near_atoms": 0.72, "largest_shares": {"N40": 0.37, "N11": 0.29}}, {"eV": 3.1, "spin": "down", "filling": 0.0, "share_on_the_near_atoms": 0.75, "largest_shares": {"N11": 0.36, "N40": 0.29}}], "included_correction_for_periodic_images_eV": 0.1, "near_atoms_angstrom": {"N13": [-0.52, 0.43, 0.94], "Al226": [-0.51, 0.55, -0.95], "O190": [0.89, -0.35, -1.54], "Ga18": [1.25, 0.88, 1.62], "Ga28": [-0.94, -1.37, 1.57], "O285": [-2.19, -0.07, -1.31], "O264": [-0.33, 2.32, -1.32], "N3": [2.55, -0.36, 0.88], "H166": [0.39, -2.72, -0.02], "Al223": [2.6, -0.35, -1.01], "N1": [0.4, -2.69, 1.0], "Ga29": [-1.84, 1.63, 1.7], "H167": [1.73, 2.73, 0.05], "N10": [-2.61, -1.96, 0.77], "N4": [1.73, 2.69, 1.07], "Al179": [-2.72, -1.89, -1.08], "N14": [-1.41, 3.43, 1.12], "O286": [-3.61, 1.12, 1.11], "Al251": [-3.49, 1.15, -1.55], "Ga25": [-4.07, -0.79, 1.25], "O187": [-3.1, 2.84, -1.1], "N44": [-1.85, 1.66, 3.62], "N40": [-3.68, -1.03, 3.07], "O250": [-3.6, 1.24, -3.33], "Ga55": [-2.49, -2.01, 4.18], "N8": [4.81, 1.91, 1.01], "O198": [-5.23, 0.81, -1.29], "N36": [4.21, 0.2, 3.52], "N7": [5.59, -1.1, 0.73], "Ga26": [-4.93, 2.43, 1.68], "Ga56": [-3.6, 1.36, 4.36], "N11": [-4.43, -0.25, 3.85], "N12": [-4.46, 4.17, 0.98], "N41": [-4.95, 2.53, 3.61], "N35": [5.23, -2.87, 3.48], "Ga52": [5.42, -1.1, 4.23], "N67": [5.62, -1.12, 6.16]}}, "change of HSE06's formation energy in a cell of twice the area, eV": 0.01, "higher_forms_without_the_electronic_search": {"HSE06": [{"eV_higher": 0.09, "net_spin_moment_mu_B": 1, "new_bonds_angstrom": {"N11–N41": 1.34, "N11–Ga56": 1.87, "Ga25–O286": 1.99, "Ga26–O286": 2.02, "Ga29–O286": 2.01, "Al251–O286": 2.14}, "broken_bonds_angstrom": {"N11–Ga25": 3.21, "N11–Ga29": 3.15, "N11–Al251": 4.71, "Ga26–N41": 2.37, "N41–Ga56": 2.85}}], "r²SCAN": [{"eV_higher": 0.05, "net_spin_moment_mu_B": 1, "new_bonds_angstrom": {"N11–N41": 1.35, "N11–Ga56": 1.87, "Ga25–O286": 2.0, "Ga26–O286": 2.03, "Ga29–O286": 2.01, "Al251–O286": 2.11}, "broken_bonds_angstrom": {"N11–Ga25": 3.21, "N11–Ga29": 3.14, "N11–Al251": 4.7, "Ga26–N41": 2.37, "N41–Ga56": 2.86}}, {"eV_higher": 0.23, "net_spin_moment_mu_B": 1, "new_bonds_angstrom": {"N11–O286": 1.37, "Ga26–O286": 1.94, "Ga29–O286": 1.93}, "broken_bonds_angstrom": {"N11–Ga26": 2.75, "N11–Ga29": 2.72}}, {"eV_higher": 0.28, "net_spin_moment_mu_B": 1, "new_bonds_angstrom": {"N11–O286": 1.35, "Ga29–O286": 1.95, "Al251–O286": 2.01}, "broken_bonds_angstrom": {"N11–Ga29": 2.63, "N11–Al251": 2.85}}, {"eV_higher": 0.35, "net_spin_moment_mu_B": 1, "new_bonds_angstrom": {"N13–O286": 1.34, "O155–Al213": 2.22, "Al192–O263": 1.89, "Al226–O260": 1.81, "Al226–O286": 1.82}, "broken_bonds_angstrom": {"N13–Al226": 2.98, "Al173–O263": 2.66, "Al182–O239": 2.61, "Al192–O260": 2.55}}]}}, {"charge": "0", "formation_energy_eV": {"HSE06": 0.75, "HISS": 0.5, "r²SCAN": 0.69}, "in_HSE06": {"net_spin_moment_mu_B": 0, "atoms": [{"atom": "O286", "bonds_angstrom": {"N13": 1.433, "Al226": 1.752}, "bond_angles_degrees": [133.8], "iao_charge": -0.58}, {"atom": "N13", "bonds_angstrom": {"O286": 1.433, "Ga28": 1.924, "Ga18": 1.929, "Ga29": 1.938}, "bond_angles_degrees": [86.7, 93.7, 113.5, 115.9, 118.0, 124.8], "iao_charge": -0.51, "iao_charge_in_the_clean_stack": -0.91}, {"atom": "Al226", "bonds_angstrom": {"O286": 1.752, "O260": 1.846, "O285": 1.848, "O190": 1.855, "O264": 1.945}, "iao_charge": 1.3, "iao_charge_in_the_clean_stack": 1.28}, {"atom": "Al173", "bonds_angstrom": {"O172": 1.776, "O201": 1.784, "O265": 1.785, "O221": 1.818}, "bond_angles_degrees": [97.2, 101.4, 104.2, 105.1, 119.0, 126.1], "iao_charge": 1.33, "iao_charge_in_the_clean_stack": 1.32}, {"atom": "O263", "bonds_angstrom": {"Al248": 1.819, "Al252": 1.873, "Al192": 1.899}, "bond_angles_degrees": [93.7, 116.3, 141.2], "iao_charge": -0.88, "iao_charge_in_the_clean_stack": -0.89}, {"atom": "Al182", "bonds_angstrom": {"O268": 1.734, "O227": 1.744, "O277": 1.771, "O258": 1.788}, "bond_angles_degrees": [85.5, 101.3, 103.5, 109.1, 122.9, 125.6], "iao_charge": 1.35, "iao_charge_in_the_clean_stack": 1.34}, {"atom": "O239", "bonds_angstrom": {"Al209": 1.736, "Al192": 1.835, "Al252": 1.923}, "bond_angles_degrees": [94.1, 122.8, 140.9], "iao_charge": -0.88, "iao_charge_in_the_clean_stack": -0.87}, {"atom": "Al192", "bonds_angstrom": {"O239": 1.835, "O190": 1.836, "O277": 1.836, "O172": 1.874, "O263": 1.899}, "iao_charge": 1.3, "iao_charge_in_the_clean_stack": 1.31}], "new_bonds_angstrom": {"N13–O286": 1.43, "Al192–O263": 1.9, "Al226–O260": 1.85, "Al226–O286": 1.75}, "broken_bonds_angstrom": {"N13–Al226": 2.93, "Al173–O263": 2.68, "Al182–O239": 2.57, "Al192–O260": 2.54}, "largest_move_of_a_host_atom_angstrom": {"within 5 Å": 0.71, "beyond": 0.37}, "localised_orbitals": [{"eV": 0.01, "spin": "both", "filling": 1.0, "share_on_the_near_atoms": 0.75, "largest_shares": {"O286": 0.33, "N13": 0.25, "N33": 0.06}}], "included_correction_for_periodic_images_eV": 0.0, "near_atoms_angstrom": {"O286": [0.0, 0.0, 0.0], "N13": [-0.48, 0.36, 1.3], "Al226": [-0.49, 0.42, -1.63], "O190": [1.08, -0.51, -1.96], "Ga18": [1.33, 0.86, 1.72], "Ga28": [-0.98, -1.45, 1.75], "O285": [-2.23, -0.15, -1.37], "H166": [0.3, -2.65, 0.07], "O264": [-0.33, 2.34, -1.37], "N3": [2.58, -0.38, 0.9], "Al223": [2.59, -0.36, -1.02], "N1": [0.37, -2.7, 1.09], "Ga29": [-1.89, 1.65, 1.64], "H167": [1.69, 2.64, 0.08], "N4": [1.72, 2.66, 1.1], "Al179": [-2.73, -1.86, -0.91], "N10": [-2.67, -1.92, 0.98], "O260": [-0.54, 1.0, -3.38], "O277": [-0.6, -1.76, -3.42], "Al192": [1.03, -0.97, -3.74], "O172": [2.79, -0.35, -3.66], "Al182": [-1.66, -1.52, -4.82], "O239": [0.54, -0.32, -5.39], "O263": [1.65, -2.51, -4.66], "O258": [-2.65, -2.83, -4.12], "Al173": [4.01, -1.64, -3.75], "Al248": [1.88, -4.0, -3.65], "O268": [-2.66, -0.13, -5.1], "O221": [3.75, -3.38, -3.31], "Al209": [0.24, 1.18, -6.21], "O265": [5.46, -0.79, -3.13], "O227": [-0.84, -2.37, -6.1], "Al252": [0.96, -1.95, -6.31], "O201": [4.2, -1.65, -5.52]}}, "change of HSE06's formation energy in a cell of twice the area, eV": -0.01, "higher_forms_without_the_electronic_search": {"HSE06": [{"eV_higher": 0.08, "net_spin_moment_mu_B": 0, "new_bonds_angstrom": {"N13–O286": 1.43, "Al192–O263": 1.82, "Al226–O260": 1.81, "Al226–O277": 2.01, "Al226–O286": 1.77}, "broken_bonds_angstrom": {"N13–Al226": 3.04, "Al173–O263": 2.74, "Al192–O260": 2.75, "Al226–O264": 3.1}}], "r²SCAN": [{"eV_higher": 0.06, "net_spin_moment_mu_B": 0, "new_bonds_angstrom": {"N13–O286": 1.45, "O155–Al213": 2.21, "Al178–O217": 2.27, "Al192–O263": 1.82, "Al226–O260": 1.82, "Al226–O277": 2.01, "Al226–O286": 1.78}, "broken_bonds_angstrom": {"N13–Al226": 3.06, "Al173–O263": 2.74, "Al182–O239": 2.59, "Al192–O260": 2.76, "Al226–O264": 3.1}}, {"eV_higher": 0.09, "net_spin_moment_mu_B": 0, "new_bonds_angstrom": {"N11–O286": 1.46, "Al251–O286": 1.75}, "broken_bonds_angstrom": {"N11–Al251": 2.95}}, {"eV_higher": 0.15, "net_spin_moment_mu_B": 0, "new_bonds_angstrom": {"N11–O286": 1.45, "O198–Al257": 1.98, "Al251–O286": 1.76}, "broken_bonds_angstrom": {"N11–Al251": 2.96}}, {"eV_higher": 0.38, "net_spin_moment_mu_B": 0, "new_bonds_angstrom": {"N11–O286": 1.45, "Ga29–O286": 2.17, "Al251–O286": 1.76}, "broken_bonds_angstrom": {"N11–Al251": 3.0}}, {"eV_higher": 0.7, "net_spin_moment_mu_B": 0, "new_bonds_angstrom": {"N11–O286": 1.49, "Ga26–O286": 2.08, "Ga29–O286": 1.79}, "broken_bonds_angstrom": {"N11–Ga29": 3.01}}, {"eV_higher": 0.92, "net_spin_moment_mu_B": 0, "new_bonds_angstrom": {"N13–O286": 1.47, "Ga29–O286": 1.82, "Al226–O286": 1.85}, "broken_bonds_angstrom": {"N13–Ga29": 2.99}}, {"eV_higher": 0.95, "net_spin_moment_mu_B": 0, "new_bonds_angstrom": {"N13–O286": 1.5, "Ga28–O286": 2.03, "Ga29–O286": 1.8, "Al192–O263": 2.01, "Al226–O260": 1.98}, "broken_bonds_angstrom": {"N13–Ga29": 3.05, "Al173–O263": 2.6, "Al182–O239": 2.6}}, {"eV_higher": 1.1, "net_spin_moment_mu_B": 0, "new_bonds_angstrom": {"Al226–O286": 1.87, "Al251–O286": 1.76, "O285–O286": 1.52}, "broken_bonds_angstrom": {"Al251–O285": 2.95}}, {"eV_higher": 1.27, "net_spin_moment_mu_B": 0, "new_bonds_angstrom": {"N11–N41": 1.46, "N11–Ga56": 1.81, "Ga25–O286": 1.98, "Ga26–O286": 2.19, "Ga29–O286": 2.0, "Al251–O286": 2.0}, "broken_bonds_angstrom": {"N11–Ga25": 3.14, "N11–Ga29": 2.92, "N11–Al251": 4.56, "N41–Ga56": 2.84}}, {"eV_higher": 1.41, "net_spin_moment_mu_B": 0, "new_bonds_angstrom": {"N11–N40": 1.45, "N11–Ga52": 1.84, "N11–Ga56": 1.84, "Ga25–O286": 2.02, "Ga26–O286": 1.97, "Ga29–O286": 1.96}, "broken_bonds_angstrom": {"N11–Ga25": 2.87, "N11–Ga26": 3.79, "N11–Ga29": 3.98, "N11–Al251": 5.83, "N40–Ga52": 2.72, "N40–Ga56": 2.63}}]}}, {"charge": "−1", "formation_energy_eV": {"HSE06": 3.17, "HISS": 3.29, "r²SCAN": 2.28}, "in_HSE06": {"net_spin_moment_mu_B": 1, "atoms": [{"atom": "O286", "bonds_angstrom": {"Al226": 1.791, "Al208": 1.825, "Al251": 1.892}, "bond_angles_degrees": [97.6, 100.0, 142.7], "iao_charge": -0.88}, {"atom": "N13", "bonds_angstrom": {"Ga18": 1.913, "Ga28": 1.913, "Ga29": 1.93}, "bond_angles_degrees": [115.2, 117.2, 119.5], "iao_charge": -0.59, "iao_charge_in_the_clean_stack": -0.91}, {"atom": "Al226", "bonds_angstrom": {"O286": 1.791, "O285": 1.807, "O190": 1.831, "O260": 1.832, "O277": 2.165}, "iao_charge": 1.31, "iao_charge_in_the_clean_stack": 1.28}, {"atom": "Al173", "bonds_angstrom": {"O221": 1.768, "O265": 1.773, "O201": 1.793, "O172": 1.825}, "bond_angles_degrees": [99.6, 102.2, 102.4, 104.3, 118.2, 126.6], "iao_charge": 1.32, "iao_charge_in_the_clean_stack": 1.32}, {"atom": "O263", "bonds_angstrom": {"Al248": 1.826, "Al252": 1.857, "Al192": 1.865}, "bond_angles_degrees": [96.2, 114.9, 139.4], "iao_charge": -0.89, "iao_charge_in_the_clean_stack": -0.89}, {"atom": "Al192", "bonds_angstrom": {"O172": 1.829, "O277": 1.845, "O239": 1.849, "O263": 1.865, "O190": 1.983}, "iao_charge": 1.31, "iao_charge_in_the_clean_stack": 1.31}, {"atom": "O260", "bonds_angstrom": {"Al226": 1.832, "Al203": 1.837, "Al195": 1.884}, "bond_angles_degrees": [100.9, 111.6, 120.3], "iao_charge": -0.88, "iao_charge_in_the_clean_stack": -0.88}, {"atom": "Al220", "bonds_angstrom": {"O242": 1.826, "O269": 1.864, "O264": 1.88, "O282": 1.927, "N5": 2.019}, "iao_charge": 1.26, "iao_charge_in_the_clean_stack": 1.26}], "new_bonds_angstrom": {"Al192–O263": 1.87, "Al208–O286": 1.82, "Al220–O264": 1.88, "Al226–O260": 1.83, "Al226–O277": 2.17, "Al226–O286": 1.79, "Al251–O286": 1.89}, "broken_bonds_angstrom": {"N13–Al226": 3.19, "Al173–O263": 2.69, "Al192–O260": 2.57, "Al220–O254": 2.77, "Al226–O264": 3.35}, "largest_move_of_a_host_atom_angstrom": {"within 5 Å": 1.08, "beyond": 0.42}, "hirshfeld_spins": {"N13": 0.72}, "hyperfine_couplings_MHz": [{"atom": "N13", "isotope": "N-14", "isotropic": 37.8, "principal_values": [-1.1, -1.0, 115.5]}, {"atom": "Ga28", "isotope": "Ga-69", "isotropic": -106.1, "principal_values": [-108.2, -107.5, -102.5]}, {"atom": "Ga18", "isotope": "Ga-69", "isotropic": -99.9, "principal_values": [-102.9, -100.4, -96.4]}, {"atom": "O286", "isotope": "O-17", "isotropic": -29.3, "principal_values": [-55.2, -16.5, -16.3]}], "localised_orbitals": [{"eV": 2.61, "spin": "down", "filling": 0.0, "share_on_the_near_atoms": 0.76, "largest_shares": {"N13": 0.65}}], "included_correction_for_periodic_images_eV": 0.15, "near_atoms_angstrom": {"N13": [-0.5, 0.25, 1.32], "Al226": [-0.79, 0.01, -1.85], "O190": [0.96, -0.52, -1.72], "O286": [-1.42, 1.35, -0.84], "Ga18": [1.31, 0.79, 1.64], "Ga28": [-1.01, -1.57, 1.62], "N3": [2.56, -0.43, 0.86], "Al223": [2.61, -0.36, -1.05], "H166": [0.37, -2.84, -0.01], "Ga29": [-1.88, 1.56, 1.65], "O285": [-2.45, -0.64, -1.53], "N1": [0.37, -2.81, 1.01], "H167": [1.61, 2.62, 0.1], "N4": [1.72, 2.59, 1.12], "O264": [0.27, 3.12, -1.22], "O260": [-0.48, 1.11, -3.27], "Al208": [-1.44, 3.16, -0.69], "N10": [-2.75, -2.04, 0.98], "Al251": [-3.28, 1.1, -1.1], "O277": [-0.63, -1.6, -3.29], "Al179": [-2.97, -2.17, -0.9], "Al192": [1.04, -0.92, -3.66], "Al195": [0.26, 2.82, -3.0], "O172": [2.76, -0.31, -3.51], "Al203": [-2.03, 1.53, -4.15], "Al220": [0.67, 4.96, -1.08], "O239": [0.49, -0.3, -5.31], "O269": [-1.18, 5.13, -1.18], "O263": [1.64, -2.42, -4.6], "O242": [2.43, 4.71, -1.49], "O282": [0.56, 4.7, -2.99], "Al248": [1.87, -3.92, -3.59], "N5": [0.8, 5.56, 0.84], "Al173": [4.05, -1.59, -3.71], "O221": [3.88, -3.32, -3.37], "O265": [5.5, -0.76, -3.12], "Al252": [0.94, -1.91, -6.25], "O201": [4.22, -1.57, -5.49]}}, "change of HSE06's formation energy in a cell of twice the area, eV": 0.26, "higher_forms_without_the_electronic_search": {"r²SCAN": [{"eV_higher": 0.31, "net_spin_moment_mu_B": 1, "new_bonds_angstrom": {"Al179–O286": 1.88, "Al226–O286": 1.89}}, {"eV_higher": 0.35, "net_spin_moment_mu_B": 1, "new_bonds_angstrom": {"Al178–O217": 2.18, "Al208–O237": 1.89, "Al208–O286": 1.78, "Al220–O264": 1.97, "Al226–O286": 1.72, "Al251–O286": 1.86}, "broken_bonds_angstrom": {"N14–Al208": 2.6, "Al189–O233": 2.49, "Al226–O264": 3.35, "O237–Al262": 2.87}}, {"eV_higher": 0.71, "net_spin_moment_mu_B": 1, "new_bonds_angstrom": {"Al208–O286": 1.82, "Al220–O264": 1.92, "Al226–O286": 1.73, "Al251–O286": 1.8}, "broken_bonds_angstrom": {"Al220–O254": 2.79, "Al226–O264": 3.04, "Al251–O285": 2.92}}]}}, {"charge": "−2", "formation_energy_eV": {"HSE06": 4.08, "HISS": 4.68, "r²SCAN": 2.66}, "in_HSE06": {"net_spin_moment_mu_B": 0, "atoms": [{"atom": "O286", "bonds_angstrom": {"Al226": 1.72, "Al208": 1.778, "Al251": 1.853}, "bond_angles_degrees": [103.2, 103.2, 139.2], "iao_charge": -0.92}, {"atom": "Al220", "bonds_angstrom": {"O242": 1.826, "O264": 1.902, "O269": 1.908, "O282": 1.929, "N5": 2.026}, "iao_charge": 1.25, "iao_charge_in_the_clean_stack": 1.26}, {"atom": "O254", "bonds_angstrom": {"Al188": 1.775, "Al248": 1.84}, "bond_angles_degrees": [108.5], "iao_charge": -0.92, "iao_charge_in_the_clean_stack": -0.89}, {"atom": "Al226", "bonds_angstrom": {"O286": 1.72, "O285": 1.789, "O190": 1.792, "N13": 1.885}, "bond_angles_degrees": [83.6, 103.5, 107.2, 110.1, 123.2, 126.1], "iao_charge": 1.29, "iao_charge_in_the_clean_stack": 1.28}, {"atom": "O264", "bonds_angstrom": {"Al208": 1.826, "Al195": 1.827, "Al220": 1.902}, "bond_angles_degrees": [98.8, 103.1, 103.6], "iao_charge": -0.92, "iao_charge_in_the_clean_stack": -0.89}], "new_bonds_angstrom": {"Al208–O286": 1.78, "Al220–O264": 1.9, "Al226–O286": 1.72, "Al251–O286": 1.85}, "broken_bonds_angstrom": {"Al220–O254": 2.43, "Al226–O264": 3.27}, "largest_move_of_a_host_atom_angstrom": {"within 5 Å": 1.13, "beyond": 0.23}, "included_correction_for_periodic_images_eV": 0.46, "near_atoms_angstrom": {"Al226": [-0.72, 0.14, -0.86], "N13": [-0.53, 0.24, 1.02], "O190": [0.87, -0.35, -1.52], "Ga18": [1.21, 0.77, 1.63], "Ga28": [-1.03, -1.51, 1.64], "O286": [-1.5, 1.62, -1.26], "O285": [-2.31, -0.57, -1.28], "N3": [2.54, -0.42, 0.91], "Al223": [2.58, -0.34, -1.0], "H166": [0.32, -2.81, 0.02], "Ga29": [-1.87, 1.55, 1.61], "N1": [0.34, -2.78, 1.04], "H167": [1.57, 2.64, 0.11], "N4": [1.69, 2.59, 1.13], "O264": [0.3, 3.23, -1.17], "N10": [-2.78, -2.05, 1.01], "Al251": [-3.3, 1.19, -1.22], "Al208": [-1.48, 3.33, -0.77], "Al179": [-2.97, -2.11, -0.89], "Al195": [0.3, 2.85, -2.96], "O254": [1.95, -4.19, -1.81], "Al188": [3.5, -3.54, -1.22], "Al220": [0.71, 5.09, -1.12], "O269": [-1.19, 5.21, -1.21], "O242": [2.46, 4.71, -1.49], "O282": [0.57, 4.71, -3.0], "Al248": [1.89, -3.96, -3.63], "N5": [0.79, 5.59, 0.85]}}, "change of HSE06's formation energy in a cell of twice the area, eV": 0.02, "higher_forms_without_the_electronic_search": {"r²SCAN": [{"eV_higher": 0.72, "net_spin_moment_mu_B": 0, "new_bonds_angstrom": {"Ga28–O286": 2.04, "Al178–O217": 2.27, "Al179–O286": 1.8, "Al226–O286": 1.79}, "broken_bonds_angstrom": {"Al173–O263": 2.54}}]}}], "to_add_to_HSE06's_formation_energies_eV": {"with O from amorphous Al₂O₃ that is in equilibrium with the element Al": 5.0}, "agreement_of_the_functionals": {"formation_energies_of_one_sign": "4 of 5"}, "run_times": ["r²SCAN relaxation in our DFT code, 43 runs (285 to 286 atoms): 92 to 989 s each on 16 vCPUs (AMD EPYC, AMD EPYC 9755, Intel Xeon, Intel Xeon 6975P-C).", "search of the defect's forms with the learned potential PET-MAD, 2 runs (286 atoms): 460 to 503 s each on 16 vCPUs (AMD EPYC, Intel Xeon).", "r²SCAN single point with a search for lower states in our DFT code, 9 runs (285 to 286 atoms): 141 to 1,964 s each on 16 vCPUs (AMD EPYC, AMD EPYC 9755, Intel Xeon, Intel Xeon 6975P-C).", "r²SCAN rough single points on the proposed forms in our DFT code, 8 runs (286 atoms): 107 to 382 s each on 16 vCPUs (AMD EPYC, AMD EPYC 9755, Intel Xeon, Intel Xeon 6975P-C).", "relaxations with a learned potential, and not DFT, 10 runs (286 atoms): 11 to 22 s each on one shared H100.", "HSE06 relaxation in our DFT code, 4 runs (285 to 286 atoms): 281 to 493 s each on 16 vCPUs (AMD EPYC).", "HSE06 single point with a search for lower states in our DFT code, 6 runs (285 to 286 atoms): 611 to 4,127 s each on 32 vCPUs (AMD EPYC, Intel Xeon).", "HSE06 relaxation in our DFT code, 6 runs (286 atoms): 334 to 950 s each on 32 vCPUs (AMD EPYC, Intel Xeon).", "HISS single point with a search for lower states in our DFT code, 5 runs (286 atoms): 57 to 106 s each on one H100.", "HISS single point with a search for lower states in our DFT code (285 atoms): 607 s on 32 vCPUs (AMD EPYC).", "TASK single point with a search for lower states in our DFT code, 5 runs (286 atoms): 15 to 27 s each on one H100.", "TASK single point with a search for lower states in our DFT code (285 atoms): 132 s on 16 vCPUs (AMD EPYC).", "HSE06 single point with a search for lower states in our DFT code, 5 runs (286 atoms): 43 to 87 s each on one H100.", "r²SCAN relaxation in our DFT code (285 atoms): 16 s on one H100.", "HSE06 relaxation in our DFT code (570 atoms): 684 s on 60 vCPUs (Intel Xeon).", "HSE06 relaxation in our DFT code, 5 runs (571 atoms): 43 to 103 s each on one H100."]}